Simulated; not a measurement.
{"formula": "PdPtIn", "space_group": "P2_1/m", "property": "orbital make-up of the electronic states", "method": {"name": "r²SCAN, with Löwdin's projections of the states", "program": "our DFT code", "known_error": "In our tests on 61 crystals, our DFT code and VASP agreed within 0.05 eV on a centre and 1 point on a share nine times in ten, but another choice of orbitals often changes a share by 10 to 60% of itself, and typically moves a centre by 0.1 eV, or by 0.3 for an early metal's d and 0.7 for a metal's p."}, "notes": ["Our DFT code projects the states on free atoms' orbitals, made orthogonal by Löwdin's method, and our own script averages over energy, so counts and shares are approximate.", "A shell's centre is the mean energy of the middle 80% of its filled states, over all its element's atoms, and its marks are the means around their 10% and 90% points. Its count includes its share of the bonds, so a formally empty shell has one too.", "Energies are from the Fermi level, and states are counted down to −12 eV, or −17 for In 5s and In 5p. A shell may have gaps between its marks, so its centre is a mean and needn't be a level. Weight in a distant band can pull a mark far out, and the centre too.", "Densities of states are of both spins, and are converged to about 5%, except beside narrow peaks and in dips. Those at the Fermi level are averaged over about 0.1 eV, so beside a steep edge they take in its tail.", "The rest of the states lies in shells that aren't named, such as most elements' outer s, or in no orbital, as between the atoms. Most metals' empty p shells aren't projected on, so their neighbours' counts and shares take in part of that weight.", "These states are calculated without spin–orbit coupling, which would split In 5p and Pt 5d."], "values": {"filled_shells": {"Pd 4d": {"electrons_per_atom": 9.4, "centre_eV": -2.73, "lower_mark_eV": -4.7, "upper_mark_eV": -1.0}, "Pt 5d": {"electrons_per_atom": 9.1, "centre_eV": -2.97, "lower_mark_eV": -4.9, "upper_mark_eV": -1.0}, "In 5s": {"electrons_per_atom": 1.0, "centre_eV": -6.77, "lower_mark_eV": -8.9, "upper_mark_eV": -2.5}, "In 5p": {"electrons_per_atom": 2.1, "centre_eV": -4.06, "lower_mark_eV": -7.4, "upper_mark_eV": -0.8}}, "states_at_the_fermi_level_per_eV_per_atom": 0.4, "mean_states_per_eV_per_atom_in_ranges_from_the_fermi_level": {"−1.5 to 0 eV": 0.99, "−0.3 to 0 eV": 0.44, "0 to 0.3 eV": 0.37, "0 to 1.5 eV": 0.33}, "shares_at_the_fermi_level_percent": {"Pt 5d": 31, "Pd 4d": 26, "In 5p": 25, "In 5s": 6, "the rest": 13}, "states_at_the_fermi_level_per_eV_per_atom_of_its_element": {"Pd 4d": 0.31, "Pt 5d": 0.37, "In 5s": 0.069, "In 5p": 0.3}}, "structure": {"cell": {"a": 4.916, "b": 4.703, "c": 4.921, "beta": 118.63}, "sites": [["Pd", "2e", 0.1617, 0.25, 0.0087], ["Pt", "2e", 0.8299, 0.25, 0.3551], ["In", "2e", 0.5058, 0.25, 0.7061]], "relaxed_in": "r²SCAN", "starting_structure": "a calculated one from the Alexandria database"}, "ground_state": {"method": "r²SCAN", "program": "our DFT code", "energy_above_hull_meV_per_atom": 88, "magnetic_order": "none"}, "notes_on_the_results": {"notes": ["Within 1.5 eV of the Fermi level the density of states, per eV and atom and averaged over about 0.1 eV, is highest (1.76) at −0.95 eV. Within 1.5 eV of the Fermi level it is lowest (0.31) at +1.30 eV.", "The remaining notes are on the crystal's structure and ground state.", "Another structure of this formula, one from Alexandria in space group C2/m, lies 65 meV per atom below the crystal."]}, "run_times": {"this_property": ["Our DFT code, r²SCAN single point with density of states (6 atoms, 8×8×8 k-mesh, 3,150-point k-mesh for the density of states): 41 s on 16 vCPUs (Intel Xeon)."]}}